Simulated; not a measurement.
{"formula": "TaCu", "space_group": "Pmmn", "property": "electric field gradients and quadrupole couplings", "method": {"name": "r²SCAN", "program": "dft", "known_error": "In our tests on 74 crystals, 83 quadrupole couplings of various elements lay typically 10% from the measured ones, and within 25% four times in five, though small ones can be far off."}, "notes": ["The gradients are for atoms at rest. Vzz is the tensor's principal value of largest size. A coupling is the size of eQVzz/h, for the isotope's tabulated quadrupole moment Q (Stone, IAEA, INDC(NDS)-0833, 2021).", "Spin–orbit coupling is left out, which can move the gradients at and beside Ta. In our tests it moved some heavy elements' by next to nothing, and Bi's in Bi₂Se₃ by over half."], "caution": "Some of these results are doubtful; see the notes after them.", "values": {"sites": {"Ta": {"Vzz_1e21_V_per_m2": 10.5, "asymmetry": 0.84, "isotope": "181Ta", "quadrupole_coupling_size_MHz": 803, "highest_NQR_line_MHz": 159}, "Cu": {"Vzz_1e21_V_per_m2": -2.34, "asymmetry": 0.53, "Vzz_axis": "along b", "isotope": "63Cu", "quadrupole_coupling_size_MHz": 12.4, "highest_NQR_line_MHz": 6.5}}}, "structure": {"origin_choice": 2, "cell": {"a": 2.949, "b": 3.548, "c": 5.734}, "sites": [["Ta", "2a", 0.25, 0.25, 0.1426], ["Cu", "2a", 0.25, 0.25, 0.6073]], "relaxed_in": "r²SCAN", "starting_structure": "a calculated one from the Alexandria database"}, "ground_state": {"method": "r²SCAN", "program": "dft", "energy_above_hull_meV_per_atom": 94, "magnetic_order": "none"}, "notes_on_the_results": {"notes": ["By Löwdin's projections, Cu's d orbitals hold 9.65 electrons, and dxy + dx²−y² − (dxz + dyz)/2 − dz² is −0.01, with z along the axis of Vzz. These counts move charge from anions to cations, so they compare only between sites with like neighbours, and to about 0.03 electron. A positive imbalance makes Vzz more positive, but uneven p orbitals, which aren't counted, often outweigh it.", "At Ta, a coarser mesh of k-points may change the gradient by up to a quarter, or by 0.04 × 10²¹ V/m² where it is small.", "Where the asymmetry is near 1, Vzz's sign and axis say little.", "The remaining notes are on the crystal's structure and ground state.", "Another structure of this formula, one from Alexandria in space group P4/nmm, lies 31 meV per atom below the crystal."]}, "run_times": {"this_property": ["r²SCAN single point with electric field gradients, 2 runs (4 atoms): 17 s (6,460 k-points) and 52 s (16,632 k-points) on 16 vCPUs (Intel Xeon).", "r²SCAN single point (4 atoms, 3,328 k-points): 60 s on 4 vCPUs (Intel Xeon).", "Together these used 22 vCPU-minutes."]}}